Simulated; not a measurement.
{"material": "amorphous In₅₇Ge₂₂Sn₁₃Si₈ oxide", "nominal_atomic_percent": {"Ge": 8.1, "In": 20.99, "O": 63.17, "Si": 2.95, "Sn": 4.79}, "how_its_cells_were_made": "The learned potential PET-MAD-S 1.6 cooled 6 melts of about 101 atoms (starting temperature 3100 to 3800 K) at 69 to 84 K/ps, with its pressure corrected to DFT's, to 45% of their starting temperature, and then to 300 K in a few ps. VASP, in r²SCAN+rVV10 without spin, then relaxed each glass's atoms and volume at 0 K. Springs kept the hot anions from pairing. So fast a quench leaves more disorder than a real glass has, and the composition may really crystallise or unmix.", "cell": "Number 5 of 6. One cell's values scatter about the glass's.", "atoms_in_the_cell": {"Ge": 8, "In": 22, "O": 65, "Si": 3, "Sn": 5}, "structure": {"method": "A learned potential's quench, last relaxed in r²SCAN+rVV10 by our DFT code.", "cubic_cell_side_angstrom": 11.029, "positions_angstrom": {"Ge": [[7.69, 8.14, 9.1], [5.96, 3.6, 11.01], [5.44, 10.26, 3.39], [3.37, 9.15, 7.79], [4.8, 7.22, 9.88], [5.74, 2.11, 7.75], [9.07, 9.9, 0.04], [1.82, 0.11, 5.07]], "In": [[0.9, 6.41, 0.46], [0.07, 1.43, 1.44], [1.07, 9.51, 10.58], [1.4, 3.16, 3.8], [6.23, 0.23, 10.24], [7.75, 3.7, 5.02], [8.79, 2.47, 8.06], [1.26, 7.97, 5.79], [5.59, 5.01, 7.64], [2.64, 3.86, 0.64], [7.57, 1.4, 2.06], [6.76, 10.31, 6.86], [2.26, 5.64, 8.1], [3.15, 0.31, 2.01], [9.3, 4.13, 0.42], [10.49, 10.68, 7.75], [0.12, 9.16, 2.76], [9.8, 6.19, 3.32], [3.57, 7.34, 2.19], [6.2, 5.12, 2.56], [4.55, 2.42, 5.01], [5.09, 7.52, 5.28]], "O": [[6.21, 1.97, 0.59], [4.12, 5.84, 9.0], [1.15, 3.74, 7.49], [0.66, 7.65, 9.76], [0.41, 3.18, 0.35], [8.07, 0.26, 0.2], [8.01, 8.53, 10.88], [10.16, 9.86, 9.66], [10.83, 8.62, 7.33], [9.27, 8.11, 2.25], [9.63, 2.92, 6.1], [0.19, 7.62, 4.13], [4.88, 9.02, 6.83], [9.04, 5.65, 6.29], [4.81, 7.13, 0.55], [8.75, 0.24, 6.65], [9.65, 3.91, 9.36], [6.57, 6.26, 6.18], [6.92, 10.33, 2.41], [2.33, 5.64, 1.74], [2.44, 7.7, 7.48], [9.16, 7.15, 9.02], [5.81, 1.05, 6.25], [7.24, 4.62, 0.65], [9.22, 2.38, 1.47], [0.29, 0.32, 5.92], [10.43, 10.35, 1.14], [6.92, 9.75, 8.88], [4.03, 8.74, 9.44], [5.88, 3.64, 4.04], [1.58, 5.0, 10.02], [4.77, 0.84, 3.42], [9.57, 10.29, 3.95], [3.06, 7.11, 4.35], [6.4, 6.92, 9.15], [2.56, 1.68, 5.04], [6.35, 9.41, 4.7], [1.65, 10.54, 3.4], [4.1, 9.41, 2.7], [1.57, 5.75, 5.89], [10.24, 5.7, 1.32], [2.49, 9.78, 5.96], [10.92, 4.55, 4.3], [1.55, 8.34, 1.29], [2.27, 2.28, 2.07], [10.65, 1.5, 8.7], [1.7, 0.3, 0.29], [7.95, 1.72, 4.11], [3.11, 4.24, 4.28], [2.19, 10.34, 8.68], [4.68, 4.2, 1.03], [4.49, 3.19, 7.03], [7.09, 3.48, 7.05], [8.38, 7.5, 4.69], [10.99, 1.68, 3.56], [8.13, 4.96, 3.41], [5.46, 6.91, 3.27], [2.56, 2.6, 9.81], [4.33, 0.07, 0.24], [4.74, 0.81, 8.68], [7.91, 8.25, 7.14], [4.09, 5.79, 6.23], [7.15, 1.39, 8.66], [0.13, 6.08, 7.83], [5.73, 3.57, 9.3]], "Si": [[10.64, 7.45, 8.49], [8.05, 6.93, 6.17], [2.98, 5.62, 5.07]], "Sn": [[9.64, 1.05, 4.94], [8.11, 9.05, 3.51], [10.81, 4.68, 6.31], [0.58, 3.19, 9.36], [3.12, 0.73, 9.82]]}}, "density": {"method": "The volume that VASP's r²SCAN+rVV10 gave after the learned potential's quench.", "known_error": "It was 4% from the measured density (root mean square) in 45 oxide glasses and dense films.", "g_per_cm3": 5.97}, "thermal_conductivity": {"method": "Calculated by the harmonic theory of Allen and Feldman, in r²SCAN+rVV10 without spin, by our plane-wave PAW DFT code. That relaxed the cell's atoms again at its volume, to 0.003 eV/Å, and found its force constants by perturbation theory, at 500 eV and Γ. They were interpolated to 4×4×4 wavevectors, with the long-ranged forces of the Born charges. A mode's diffusivity sums its couplings to the others by the heat flux, and we gave that sum's delta function a Gaussian's standard deviation of 1 meV, which is four spacings of the lower half of the modes. The modes have Bose–Einstein statistics, and the structure is frozen at every temperature. Anharmonicity, the long free paths of sound waves, any electrons' heat and a film's interfaces are left out.", "known_error": "It usually reads low, and it failed its check on films. For about 55 bulk oxide glasses at room temperature, it gave a median 0.8 of the measured value, and 0.65 to 1.1 for eight in ten. About a quarter of those were measured as diffusivities, which we multiplied by our own heat capacities. For 19 oxide and nitride films the median was 0.8 too, but that range was 0.5 to 1.6, and it predicted the changes between one laboratory's films no better than assuming none. In–Zn and In–Ga–Zn oxides read 0.45 to 0.75, and no oxide of Hf or Zr could be checked. Other temperatures are nearly unchecked, and the cold values can be much lower still, as Si₃N₄'s was at 100 K.", "at_300_k_w_per_m_k": 0.704, "along_x_y_and_z_at_300_k_w_per_m_k": [0.757, 0.665, 0.69], "by_temperature_w_per_m_k": {"100 K": 0.408, "150 K": 0.532, "200 K": 0.612, "250 K": 0.666, "300 K": 0.704, "400 K": 0.749, "500 K": 0.774, "600 K": 0.789}}, "dielectric_response": {"method": "Perturbation theory in r²SCAN+rVV10 by our DFT code, on a shifted 2×2×2 mesh, with the ions' part from the harmonic modes at Γ. One soft mode can dominate that part in a cell.", "known_error": "These weren't themselves checked against measurements. In 356 oxide cells both constants were a median 2% above those of a method in VASP, whose static constant erred by about 25% against measured oxides. That one was 1.6 to 1.8 times too high for five of nine films with much La or Zr, and only 0.4 to 0.6 of the four highest measured constants, those of Nb₂O₅, SrTa₂O₆, LaLuO₃ and a bismuth borate.", "electronic_dielectric_constant": 3.93, "static_dielectric_constant": 11.8, "mean_born_charges_e": {"Ge": 3.46, "In": 3.32, "O": -2.0, "Si": 3.34, "Sn": 3.89}}, "run_times": ["r²SCAN+rVV10 relaxation, perturbation theory with a field and Allen–Feldman sums in our DFT code (103 atoms): 611 s on 16 vCPUs (AMD EPYC)."]}